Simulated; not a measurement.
{"material": "amorphous SiO₂/largely crystalline HfO₂ with an oxide layer of 75% C and 25% Al", "family": "dipole layers between amorphous silica and largely crystalline hafnia", "design": {"dopant": "C", "codopant": "Al", "share": 25}, "added_cations_1e14_per_cm2": {"Al": 1.81, "C": 5.44}, "method": "Learned potentials made this structure. NEP89 quenched the two films, and PET-MAD relaxed them, and then, with every mass set to 25 u, melted the middle of the stack at 5000 K, held it at 3200 K for 4.5 ps, cooled it to 1400 K in 9 ps and then to 100 K, and relaxed it. r²SCAN at 500 eV (PAW, Γ point, dipole correction) then relaxed it for up to 12 steps, towards 0.12 eV/Å. Atoms tagged 0 stayed where the potentials put them, and those tagged 2 moved as one body. The undoped stacks' and crystalline oxides' values were calculated beforehand in the DFT code, with the same PAW files. A threshold shift is the vacuum step of a blank, which is the same stack with a layer of HfO₂, less this stack's. In trials with C alone, no chain of bonds joined the silica to the hafnia in 12 of 16 cells. The shift of such a cell is that of two separate faces with the oxide between them, and not of a bonded gate stack. About half of the carbon was free CO₂.", "check_against_measurements": "This method missed its check: for six elements, differences between mean shifts were 0.32 V off, where 0.25 was allowed and predicting no change gives 0.44. That supports a large change's direction, and not its size. The other quantities are unchecked. Measured with Al alone, in other stacks: +40 mV for each 10¹⁴/cm² (Suarez-Segovia et al., IEEE Electron Device Letters), and +0.12 V for 0.56 nm of its oxide (Zheng et al., IEEE Transactions on Electron Devices, 2022). No measured shift was compared for C.", "limits": "There is no silicon channel, gate metal or fixed charge, and the layer was put at the interface by hand. The potentials have no explicit long-range electrostatics. PET-MAD's energies favour large dipoles more than r²SCAN's do, so it probably exaggerates differences between layers. The slab's free faces can set its gap. The melt's height is fixed by an assumed volume for each oxide, which the added thickness mostly repeats.", "note": "This is one small glass. Its step scatters from glass to glass by 0.6 to 1.2 V, depending on the layer, so only the mean of many is a prediction. A state's shares are as the DFT code divides it among the atoms, and another division would give other shares.", "zero_of_the_shifts": "The blank only adds HfO₂ to HfO₂, which should shift nothing, yet its vacuum step lies 0.26 ± 0.05 V from that of the stack with no layer, for an unknown cause. So the zero of these shifts is unsure by about that much, and those from the blank were mostly more negative than the measured ones.", "threshold_shift_of_all_cells_V": {"mean": -0.354, "standard_error": 0.119, "cells": 121, "mean_from_the_stack_with_no_layer": -0.088}, "r2SCAN": {"vacuum_step_hafnia_less_silica_eV": -2.2, "slab_gap_eV": 4.086, "highest_filled_state_shares": {"Si": 0.03, "O": 0.96, "Hf": 0.0, "C": 0.0, "Al": 0.01}, "lowest_empty_state_shares": {"Si": 0.0, "O": 0.4, "Hf": 0.6, "C": 0.0, "Al": 0.0}, "threshold_shift_V": 0.226, "largest_force_left_eV_per_angstrom": 1.082, "dopants": {"Al": {"effective_coordination_number": 3.89, "oxygen_bond_angstrom": 1.755, "share_of_its_oxygens_on_Si": 0.38, "share_of_its_oxygens_on_Hf": 0.0}, "C": {"effective_coordination_number": 2.65, "oxygen_bond_angstrom": 1.243, "share_of_its_oxygens_on_Si": 0.06, "share_of_its_oxygens_on_Hf": 0.38}}, "Si_O_Si_bridges": 46, "oxygens_on_one_Si": 4, "O_O_bonds": 0}, "structure_from_the_learned_potentials": {"cell_angstrom": [10.5, 10.5, 30.0], "elements": "Si Si O O O Si O Si Si O O Si O O Si O O O O O O Si O O Si Si Si Si O O O Si O O O O Si O Si O O O O O Si O O O Si O O Si O Si O O Si O O O Si O Si O O O O O Si O Si O O O O Hf O Hf O Hf O O Hf O Hf Hf O O Hf O O O Hf O Hf O Hf O O O Hf O Hf O Hf Hf O Hf O O O O O O O O O O O O Hf O O O O Hf Hf O O Hf O O O Hf Hf Hf O Hf O O Hf O O O C O C C O O O O C O O O O O C O C O O O Al O Al", "tags": "01101100010001111011011010111101100111011111110010010011101000001100010021211111222212222112121221111122111221211121212122121212122221222111221111111111111111111111111", "positions_angstrom": [[5.265, 9.789, 6.26], [7.544, 5.773, 9.263], [1.225, 6.02, 13.895], [4.364, 3.748, 6.665], [8.633, 5.329, 10.383], [1.24, 4.869, 12.807], [2.082, 4.79, 7.316], [4.171, 7.804, 8.274], [0.012, 1.104, 6.987], [5.234, 7.629, 12.13], [4.382, 6.175, 7.993], [0.307, 8.926, 5.996], [2.952, 1.602, 7.47], [9.458, 1.368, 13.229], [8.977, 8.672, 11.355], [8.081, 3.495, 13.151], [6.632, 5.443, 12.314], [5.263, 8.869, 7.638], [9.736, 3.06, 11.093], [8.313, 10.149, 11.65], [6.665, 4.502, 8.786], [4.02, 8.395, 11.406], [1.781, 2.927, 9.219], [0.81, 10.486, 6.099], [8.36, 0.195, 13.172], [8.231, 9.89, 6.232], [1.365, 9.019, 12.554], [6.588, 6.893, 11.662], [2.783, 4.422, 12.575], [1.697, 0.049, 12.112], [0.596, 0.721, 8.485], [6.721, 3.842, 12.366], [0.298, 3.645, 13.388], [3.448, 6.298, 5.624], [4.139, 8.991, 5.334], [7.94, 7.66, 12.077], [3.081, 0.544, 11.453], [6.776, 3.054, 10.922], [2.056, 1.378, 8.803], [1.335, 8.914, 14.128], [9.184, 8.33, 9.804], [8.727, 9.493, 14.149], [6.545, 6.792, 10.037], [5.27, 3.46, 13.003], [10.023, 4.508, 10.386], [3.433, 2.002, 11.948], [1.498, 8.148, 5.204], [10.365, 4.466, 8.792], [9.536, 2.894, 12.709], [6.758, 9.815, 5.574], [2.825, 8.132, 7.415], [5.784, 3.475, 9.695], [8.307, 6.558, 8.085], [2.994, 7.885, 5.807], [4.015, 8.074, 9.829], [2.883, 0.524, 9.846], [3.968, 3.511, 12.012], [8.932, 0.849, 6.624], [10.449, 8.56, 11.957], [9.318, 9.075, 5.306], [3.603, 5.219, 6.885], [0.397, 2.699, 6.877], [4.455, 2.186, 7.272], [5.073, 0.924, 6.435], [4.468, 4.02, 10.521], [0.613, 5.255, 11.334], [5.297, 2.321, 8.671], [10.45, 8.149, 7.414], [1.056, 3.74, 7.985], [2.543, 8.037, 11.955], [9.045, 8.014, 8.243], [8.076, 9.159, 7.665], [2.068, 5.709, 24.736], [4.68, 6.011, 14.673], [9.064, 5.709, 24.732], [9.041, 8.643, 19.335], [0.961, 7.525, 20.373], [3.915, 5.841, 20.625], [2.17, 10.138, 20.981], [5.454, 3.339, 19.229], [9.057, 2.9, 24.792], [2.063, 0.458, 24.742], [0.315, 1.75, 24.37], [0.319, 0.497, 22.786], [2.108, 3.433, 18.792], [9.07, 9.588, 23.272], [9.069, 0.46, 24.744], [0.314, 3.223, 22.984], [3.816, 6.999, 24.368], [9.099, 4.548, 21.193], [5.841, 6.968, 20.551], [5.565, 8.149, 24.795], [7.401, 5.548, 20.599], [5.561, 0.458, 24.728], [4.192, 0.959, 17.069], [7.324, 0.492, 22.786], [2.067, 4.336, 23.265], [8.894, 6.904, 20.252], [2.136, 4.861, 21.104], [0.765, 4.905, 18.828], [7.356, 0.572, 20.71], [4.103, 10.226, 18.889], [9.061, 4.334, 23.266], [7.302, 5.745, 22.786], [0.241, 5.669, 20.543], [4.003, 0.746, 20.693], [0.13, 2.691, 17.23], [5.559, 4.338, 23.269], [2.068, 2.901, 24.793], [9.007, 9.686, 21.16], [2.066, 8.151, 24.794], [2.048, 9.282, 17.373], [8.854, 1.718, 20.353], [5.835, 1.831, 20.635], [7.32, 8.469, 22.983], [0.141, 9.965, 19.203], [5.561, 5.707, 24.747], [3.581, 2.45, 19.894], [3.804, 0.49, 22.781], [3.585, 7.67, 19.689], [5.567, 9.58, 23.265], [5.558, 2.899, 24.793], [7.271, 9.713, 19.185], [3.817, 8.465, 22.975], [10.235, 7.498, 15.775], [3.811, 1.749, 24.362], [1.934, 8.86, 19.393], [3.813, 3.213, 22.967], [5.498, 9.766, 21.128], [7.315, 6.998, 24.37], [0.319, 8.469, 22.973], [0.32, 5.746, 22.781], [7.308, 3.219, 22.973], [0.076, 0.835, 20.678], [0.319, 7.002, 24.364], [2.068, 9.587, 23.267], [3.82, 5.742, 22.784], [5.493, 8.527, 19.407], [5.479, 4.526, 21.141], [7.323, 7.406, 18.221], [7.311, 1.752, 24.364], [9.071, 8.149, 24.796], [2.822, 2.284, 17.256], [7.068, 4.446, 19.046], [5.092, 5.254, 15.442], [5.358, 7.859, 17.39], [6.253, 0.644, 14.885], [6.587, 7.602, 17.184], [9.133, 9.02, 16.987], [6.855, 0.796, 13.717], [5.509, 4.5, 16.224], [5.18, 1.229, 15.122], [9.986, 8.002, 16.898], [2.662, 7.639, 16.018], [7.073, 7.611, 15.988], [8.729, 3.472, 16.164], [1.076, 2.275, 19.976], [3.731, 9.616, 16.002], [2.836, 8.845, 16.441], [5.652, 1.945, 17.846], [9.676, 3.098, 16.703], [6.78, 10.384, 15.798], [10.424, 7.587, 17.996], [4.266, 9.976, 11.716], [7.982, 9.08, 15.601], [3.894, 4.736, 18.942], [1.309, 7.385, 14.89]]}, "structure_after_r2SCAN": {"cell_angstrom": [10.5, 10.5, 30.0], "elements": "Si Si O O O Si O Si Si O O Si O O Si O O O O O O Si O O Si Si Si Si O O O Si O O O O Si O Si O O O O O Si O O O Si O O Si O Si O O Si O O O Si O Si O O O O O Si O Si O O O O Hf O Hf O Hf O O Hf O Hf Hf O O Hf O O O Hf O Hf O Hf O O O Hf O Hf O Hf Hf O Hf O O O O O O O O O O O O Hf O O O O Hf Hf O O Hf O O O Hf Hf Hf O Hf O O Hf O O O C O C C O O O O C O O O O O C O C O O O Al O Al", "tags": "01101100010001111011011010111101100111011111110010010011101000001100010021211111222212222112121221111122111221211121212122121212122221222111221111111111111111111111111", "positions_angstrom": [[5.265, 9.789, 6.26], [7.573, 5.75, 9.269], [1.296, 5.992, 13.847], [4.364, 3.748, 6.665], [8.655, 5.281, 10.388], [1.298, 4.824, 12.784], [2.082, 4.79, 7.316], [4.171, 7.804, 8.274], [0.012, 1.104, 6.987], [5.335, 7.615, 12.161], [4.382, 6.175, 7.993], [0.307, 8.926, 5.996], [2.952, 1.602, 7.47], [9.622, 1.322, 13.32], [9.081, 8.556, 11.417], [8.111, 3.376, 13.15], [6.642, 5.354, 12.321], [5.263, 8.869, 7.638], [9.771, 3.005, 11.107], [8.473, 10.004, 11.908], [6.665, 4.502, 8.786], [4.115, 8.358, 11.414], [1.782, 2.926, 9.22], [0.81, 10.486, 6.099], [8.659, 0.042, 13.424], [8.231, 9.89, 6.232], [1.465, 8.894, 12.586], [6.658, 6.82, 11.694], [2.847, 4.384, 12.584], [1.737, -0.079, 12.102], [0.596, 0.721, 8.485], [6.758, 3.752, 12.358], [0.345, 3.623, 13.377], [3.448, 6.298, 5.624], [4.139, 8.991, 5.334], [8.046, 7.522, 12.116], [3.096, 0.487, 11.443], [6.823, 3.006, 10.894], [2.056, 1.378, 8.803], [1.508, 8.83, 14.17], [9.197, 8.336, 9.826], [9.169, 9.399, 14.415], [6.594, 6.762, 10.072], [5.32, 3.318, 12.992], [10.045, 4.458, 10.392], [3.39, 1.949, 11.976], [1.498, 8.148, 5.204], [10.365, 4.466, 8.792], [9.597, 2.828, 12.73], [6.758, 9.815, 5.574], [2.825, 8.132, 7.415], [5.812, 3.454, 9.696], [8.307, 6.558, 8.085], [2.994, 7.885, 5.807], [4.067, 8.049, 9.836], [2.881, 0.518, 9.843], [4.001, 3.431, 12.026], [8.932, 0.849, 6.624], [10.561, 8.377, 11.995], [9.318, 9.075, 5.306], [3.603, 5.219, 6.885], [0.397, 2.699, 6.877], [4.455, 2.186, 7.272], [5.073, 0.924, 6.435], [4.501, 3.964, 10.548], [0.662, 5.198, 11.312], [5.297, 2.321, 8.671], [10.45, 8.149, 7.414], [1.056, 3.74, 7.985], [2.666, 7.949, 11.992], [9.045, 8.014, 8.243], [8.076, 9.159, 7.665], [3.029, 5.111, 25.356], [5.361, 5.558, 15.102], [10.025, 5.111, 25.353], [10.14, 8.005, 19.912], [1.605, 7.038, 20.633], [4.91, 5.23, 21.249], [3.095, 9.504, 21.654], [6.377, 2.683, 19.824], [10.018, 2.302, 25.412], [3.024, -0.139, 25.362], [1.276, 1.153, 24.99], [1.28, -0.101, 23.406], [3.058, 2.916, 19.594], [10.031, 8.99, 23.893], [10.03, -0.138, 25.364], [1.275, 2.625, 23.604], [4.777, 6.401, 24.988], [10.065, 3.959, 21.815], [6.796, 6.303, 21.049], [6.526, 7.551, 25.415], [8.331, 4.856, 21.19], [6.522, -0.14, 25.349], [4.854, 0.415, 17.621], [8.285, -0.106, 23.406], [3.028, 3.738, 23.885], [9.727, 6.23, 20.678], [3.06, 4.321, 21.665], [1.599, 4.256, 19.456], [8.338, -0.125, 21.33], [4.794, 9.642, 19.494], [10.022, 3.736, 23.886], [8.263, 5.147, 23.406], [1.127, 5.111, 21.117], [4.922, 0.13, 21.31], [0.127, 1.732, 18.007], [6.52, 3.741, 23.889], [3.029, 2.303, 25.413], [10.044, 9.046, 21.785], [3.027, 7.553, 25.414], [2.909, 8.092, 17.957], [9.797, 1.062, 20.994], [6.815, 1.118, 21.11], [8.281, 7.871, 23.603], [1.156, 9.439, 19.716], [6.522, 5.109, 25.367], [4.545, 1.919, 20.696], [4.765, -0.108, 23.401], [4.482, 7.057, 20.421], [6.528, 8.982, 23.885], [6.519, 2.301, 25.413], [8.273, 8.955, 19.874], [4.778, 7.868, 23.596], [10.602, 7.326, 15.973], [4.772, 1.152, 24.982], [2.946, 8.323, 19.941], [4.774, 2.615, 23.588], [6.412, 9.125, 21.713], [8.276, 6.4, 24.99], [1.28, 7.871, 23.593], [1.281, 5.148, 23.401], [8.269, 2.621, 23.594], [1.037, 0.21, 21.293], [1.28, 6.405, 24.984], [3.028, 8.989, 23.887], [4.781, 5.144, 23.404], [6.428, 7.901, 19.963], [6.45, 3.887, 21.77], [7.814, 6.807, 18.543], [8.272, 1.155, 24.984], [10.032, 7.551, 25.416], [3.492, 1.689, 18.044], [8.044, 3.703, 19.669], [5.728, 4.866, 15.954], [6.013, 7.84, 17.849], [6.708, 0.359, 15.324], [7.172, 7.322, 17.562], [9.702, 8.757, 17.392], [7.18, 0.557, 14.118], [6.098, 4.185, 16.821], [5.625, 0.898, 15.66], [10.427, 7.679, 17.176], [3.037, 7.363, 15.868], [7.654, 7.408, 16.369], [8.991, 2.713, 16.677], [2.041, 1.698, 20.732], [4.087, 9.259, 16.462], [3.367, 8.252, 16.739], [6.354, 1.359, 18.374], [9.809, 2.237, 17.349], [7.323, 10.111, 16.184], [10.859, 7.038, 18.158], [4.316, 9.952, 11.686], [8.601, 8.862, 15.925], [4.86, 4.146, 19.573], [1.556, 7.286, 14.893]]}, "run_times": ["melt and quench of 2 cells with the learned potential PET-MAD, 64 runs (167 atoms): 2,160 to 5,905 s each on 4 vCPUs (AMD EPYC, Intel Xeon).", "r²SCAN relaxation, 125 runs (167 atoms): 148 to 845 s each on 16 vCPUs (AMD EPYC, Intel Xeon).", "HSE06 single point, 4 runs (167 atoms): 375 to 515 s each on 16 vCPUs (AMD EPYC)."]}